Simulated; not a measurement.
{"formula": "Ca2Pt4InGa3", "space_group": "P-4m2", "property": "relaxed structure and formation energy", "method": {"name": "r²SCAN", "program": "our DFT code", "known_error": "On alloys and other crystals with few anions or none in our tests, it missed measured formation enthalpies by 0.05 eV per atom and volumes by 1.5% on average. Its competing phases and elements may have used any of our builds. Put on one zero, their energies agreed within 0.13 meV per atom in nine of ten, but about one magnetic run in fifty ended in another state."}, "notes": ["A learned potential took the relaxation's first steps, and DFT finished it. No distortion of lower symmetry was looked for, except any that an order of spins or orbitals brings, so the crystal may be unstable against one.", "The values with spin–orbit coupling rest on a further run, with no atom moved. All the others leave it out. In our tests on six compounds, our DFT code and VASP differed by 0.01 eV per atom on average in the coupling's effect on the formation energy.", "The hull is built from a list of measured and predicted phases of these elements, in the same method. Most of those were relaxed by a learned potential and then loosely by DFT, which in a few left the potential's cell as it was.", "In our tests the cohesive energies of 22 transition metals missed by 0.4 eV per atom on average, and a compound carries its elements' errors in proportion.", "The states at the Fermi level are averaged over about 0.1 eV.", "A label such as Pt1 counts that element's sites, in the structure's order.", "The formation energy is relative to fcc Ca, fcc Pt, tetragonal In and α-Ga.", "Our list of phases has no other structure of this formula, so none was compared."], "structure": {"cell": {"a": 4.17, "c": 11.109}, "sites": [["Ca", "2g", 0, 0.5, 0.2433], ["Pt", "1a", 0, 0, 0], ["Pt", "1b", 0.5, 0.5, 0], ["Pt", "2g", 0, 0.5, 0.6497], ["In", "1c", 0.5, 0.5, 0.5], ["Ga", "1d", 0, 0, 0.5], ["Ga", "2g", 0, 0.5, 0.8714]], "relaxed_in": "r²SCAN", "before_relaxation": {"source": "a calculated one from the Alexandria database", "space_group": "P-4m2", "cell": {"a": 4.192, "c": 11.288}, "sites": [["Ca", "2g", 0, 0.5, 0.2445], ["Pt", "1a", 0, 0, 0], ["Pt", "1b", 0.5, 0.5, 0], ["Pt", "2g", 0, 0.5, 0.6507], ["In", "1c", 0.5, 0.5, 0.5], ["Ga", "1d", 0, 0, 0.5], ["Ga", "2g", 0, 0.5, 0.8705]]}}, "values": {"formation_energy_eV_per_atom": -0.906, "energy_above_hull_meV_per_atom": 20, "cohesive_energy_eV_per_atom": 4.69, "band_gap_eV": 0.0, "states_at_fermi_level_per_eV_per_atom": 0.43, "unenhanced_sommerfeld_coefficient_mJ_per_K2_per_mol_of_atoms": 1.02, "density_g_per_cm3": 10.18, "volume_Å3_per_atom": 19.31, "magnetic_order": "none", "formation_energy_with_spin_orbit_eV_per_atom": -0.881, "band_gap_with_spin_orbit_eV": 0.0, "states_at_fermi_level_with_spin_orbit_per_eV_per_atom": 0.41, "dimensions_of_bonding": 3, "is_polar": false, "nearest_neighbours_Å": {"Pt–Ga": 2.46, "Pt–In": 2.67, "Ca–Pt": 3.18}, "neighbours": {"Ca": "8 Pt (4 at 3.18 and 4 at 3.41 Å), 6 Ga (4 at 3.21 and 2 at 3.53 Å) and 2 In at 3.53 Å", "Pt1 and Pt2": "4 Ga at 2.53 Å, 4 Pt at 2.95 Å and 4 Ca at 3.41 Å [distorted cuboctahedron]", "Pt3": "3 Ga (1 at 2.46 and 2 at 2.67 Å), 2 In at 2.67 Å and 4 Ca at 3.18 Å", "In": "4 Pt at 2.67 Å, 4 Ga at 2.95 Å and 4 Ca at 3.53 Å [distorted cuboctahedron]", "Ga1": "4 Pt at 2.67 Å, 4 In at 2.95 Å and 4 Ca at 3.53 Å [distorted cuboctahedron]", "Ga2": "5 Pt (1 at 2.46 and 4 at 2.53 Å) and 4 Ca at 3.21 Å"}, "lowest_mixture_of_other_formulas": [{"formula": "CaPt2Ga2", "space_group": "P4/nmm", "share_of_atoms": 0.625, "formation_energy_eV_per_atom": -0.955, "structure_is_from": "OQMD"}, {"formula": "CaPt2Ga", "space_group": "R-3m", "share_of_atoms": 0.2, "formation_energy_eV_per_atom": -1.009, "structure_is_by_analogy": true}, {"formula": "CaPtIn2", "space_group": "Cmcm", "share_of_atoms": 0.1, "formation_energy_eV_per_atom": -0.824, "structure_is_from": "the Materials Project"}, {"formula": "PtIn2", "space_group": "Fm-3m", "share_of_atoms": 0.075, "formation_energy_eV_per_atom": -0.608, "structure_is_from": "the Materials Project"}], "energy_above_that_mixture_meV_per_atom": 20}, "notes_on_the_results": {"notes": ["No lower state came from starting with parallel spins."]}, "run_times": {"relaxation_and_ground_state": ["The learned potential PET-MAD, first guess at the structure, which DFT may not use (10 atoms): 12 s on 4 vCPUs (AMD EPYC).", "Our DFT code, r²SCAN single point, 5 runs (10 atoms): from 12 s (196 k-points, light settings) to 25 s (432 k-points) on 4 vCPUs (AMD EPYC), summing to 1.7 min.", "Our DFT code, r²SCAN relaxation (10 atoms, 196 k-points, 5 steps): 30 s on 4 vCPUs (AMD EPYC).", "Our DFT code, r²SCAN relaxation (10 atoms, 432 k-points, 4 steps): 9 s on 16 vCPUs (AMD EPYC).", "Our DFT code, r²SCAN single point with band energies (10 atoms, 256 k-points, bands at 115 k-points): 13 s on 16 vCPUs (AMD EPYC).", "Our DFT code, r²SCAN single point with density of states (10 atoms, 147 k-points, 1,176-point k-mesh for the density of states): 14 s on 16 vCPUs (AMD EPYC).", "Our DFT code, r²SCAN+SOC single point with density of states (10 atoms, 147 k-points, 1,176-point k-mesh for the density of states): 40 s on 16 vCPUs (AMD EPYC).", "Together these used 30 vCPU-minutes."]}}